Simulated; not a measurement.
{"formula": "SrYCu10", "space_group": "Pmmm", "property": "relaxed structure and formation energy", "method": {"name": "r²SCAN", "program": "dft", "known_error": "On alloys and other crystals with few anions or none in our tests, it missed measured formation enthalpies by 0.05 eV per atom and volumes by 1.5% on average. Its competing phases and elements may have used any of our builds. Put on one zero, their energies agreed within 0.13 meV per atom in nine of ten, but about one magnetic run in fifty ended in another state."}, "notes": ["A learned potential took the relaxation's first steps, and DFT finished it. No distortion of lower symmetry was looked for, except any that an order of spins or orbitals brings, so the crystal may be unstable against one.", "The hull is built from a list of measured and predicted phases of these elements, in the same method. Most of those were relaxed by a learned potential and then loosely by DFT, which in a few left the potential's cell as it was.", "In our tests the cohesive energies of 22 transition metals missed by 0.4 eV per atom on average, and a compound carries its elements' errors in proportion.", "The states at the Fermi level are averaged over about 0.1 eV.", "A label such as Cu1 counts that element's sites, in the structure's order.", "The formation energy is relative to fcc Sr (ferromagnetic in r²SCAN, unlike the real metal; the moments lower that metal by about 8 meV per Sr atom), hcp Y (ferromagnetic in r²SCAN, unlike the real metal; the moments lower that metal by about 40 meV per Y atom) and fcc Cu.", "Our list of phases has no other structure of this formula, so none was compared."], "structure": {"cell": {"a": 4.002, "b": 5.115, "c": 8.846}, "sites": [["Sr", "1a", 0, 0, 0], ["Y", "1g", 0, 0.5, 0.5], ["Cu", "1d", 0.5, 0, 0.5], ["Cu", "1f", 0.5, 0.5, 0], ["Cu", "2q", 0, 0, 0.3394], ["Cu", "2r", 0, 0.5, 0.1745], ["Cu", "4v", 0.5, 0.2564, 0.2597]], "relaxed_in": "r²SCAN", "before_relaxation": {"source": "a calculated one from the Alexandria database", "space_group": "Pmmm", "cell": {"a": 4.033, "b": 5.209, "c": 8.921}, "sites": [["Sr", "1a", 0, 0, 0], ["Y", "1g", 0, 0.5, 0.5], ["Cu", "1d", 0.5, 0, 0.5], ["Cu", "1f", 0.5, 0.5, 0], ["Cu", "2q", 0, 0, 0.3401], ["Cu", "2r", 0, 0.5, 0.1747], ["Cu", "4v", 0.5, 0.2568, 0.2601]]}}, "values": {"formation_energy_eV_per_atom": -0.118, "energy_above_hull_meV_per_atom": 2, "cohesive_energy_eV_per_atom": 3.86, "band_gap_eV": 0.0, "states_at_fermi_level_per_eV_per_atom": 0.46, "unenhanced_sommerfeld_coefficient_mJ_per_K2_per_mol_of_atoms": 1.07, "density_g_per_cm3": 7.45, "volume_Å3_per_atom": 15.09, "magnetic_order": "none", "dimensions_of_bonding": 3, "is_polar": false, "nearest_neighbours_Å": {"Cu–Cu": 2.45, "Y–Cu": 2.88, "Sr–Cu": 2.99}, "neighbours": {"Sr": "18 Cu at 2.99 to 3.32 Å", "Y": "18 Cu at 2.88 to 3.25 Å", "Cu1": "8 Cu (4 at 2.45 and 4 at 2.50 Å) and 4 Y at 3.25 Å [icosahedron]", "Cu2": "8 Cu (4 at 2.53 and 4 at 2.61 Å) and 4 Sr at 3.25 Å [icosahedron]", "Cu3": "9 Cu (6 at 2.45 to 2.49 and 3 at 2.84 to 2.94 Å), 2 Y at 2.93 Å and 1 Sr at 3.00 Å", "Cu4": "9 Cu (6 at 2.47 to 2.53 and 3 at 2.94 to 3.09 Å), 1 Y at 2.88 Å and 2 Sr at 2.99 Å", "Cu5": "8 Cu at 2.47 to 2.62 Å, 2 Y at 3.17 Å and 2 Sr at 3.32 Å [icosahedron]"}, "lowest_mixture_of_other_formulas": [{"formula": "YCu5", "space_group": "P6/mmm", "share_of_atoms": 0.5, "formation_energy_eV_per_atom": -0.194, "structure_is_from": "the Materials Project"}, {"formula": "SrCu3", "space_group": "R-3m", "share_of_atoms": 0.267, "formation_energy_eV_per_atom": -0.062, "structure_is_from": "OQMD"}, {"formula": "SrCu13", "space_group": "Fm-3c", "share_of_atoms": 0.233, "formation_energy_eV_per_atom": -0.031, "structure_is_by_analogy": true}], "energy_above_that_mixture_meV_per_atom": 2}, "notes_on_the_results": {"notes": ["The relaxed crystal is itself among the listed phases, one from Alexandria.", "No lower state came from starting with parallel spins."]}, "run_times": {"relaxation_and_ground_state": ["The learned potential PET-MAD, first guess at the structure, which DFT may not use (12 atoms): 17 s on 4 vCPUs (AMD EPYC).", "r²SCAN single point, 5 runs (12 atoms): from 13 s (180 k-points, light settings) to 35 s (180 k-points, spin-polarised, light settings) on 4 vCPUs, summing to 2.1 min.", "r²SCAN relaxation (12 atoms, 210 k-points, 5 steps): 21 s on 4 vCPUs (AMD EPYC 9R45).", "r²SCAN single point with band energies (12 atoms, 252 k-points, bands at 240 k-points): 3 s on one H100 GPU.", "Together these used 11 vCPU-minutes and 3 s of an H100."]}}